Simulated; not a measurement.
{"formula": "Y3AlO6", "space_group": "Cmc2_1", "property": "piezoelectric response", "method": {"name": "r²SCAN, from the Berry phases and stresses of strained cells, the Born charges and the vibrations at Γ, at 0 K", "program": "dft", "known_error": "In our tests of r²SCAN on three crystals like wurtzite, d₃₃ was 2 to 20% from the measured one, and a soft crystal's coefficients, or those whose electrons' and atoms' parts largely cancel, can be much further off."}, "notes": ["The coefficients are the independent ones of one domain, in Voigt's notation, with x along a and y in the plane of a and b. e is for a held strain, and d for a free crystal.", "The remaining notes are on the crystal's structure and ground state.", "The gap in r²SCAN is typically 20 to 30% too narrow, by our tests."], "caution": "The crystal's structure or ground state is in some doubt; see the notes after the results.", "values": {"largest_longitudinal_e_C_per_m2": 0.27, "largest_longitudinal_d_pC_per_N": 2.4, "largest_shear_d_pC_per_N": 5.6, "size_of_hydrostatic_d_pC_per_N": 0.9, "largest_longitudinal_g_mV_m_per_N": 19.5, "largest_thickness_coupling_k2_percent": 0.2, "largest_shear_thickness_coupling_k2_percent": 1.5, "largest_clamped_film_e31f_C_per_m2": 0.46, "largest_harvesting_figure_GPa": 1.8, "e_C_per_m2": {"e15": 0.33, "e24": 0.15, "e31": -0.1, "e32": -0.4, "e33": 0.2}, "d_pC_per_N": {"d15": 5.6, "d24": 2.3, "d31": -0.2, "d32": -2.0, "d33": 1.3}, "elastic_constants_GPa": {"C11": 271, "C12": 80.6, "C13": 95.1, "C22": 252, "C23": 96.3, "C33": 316, "C44": 65.3, "C55": 58.6, "C66": 52.9}}, "structure": {"cell": {"a": 8.818, "b": 11.051, "c": 5.355}, "sites": [["Y", "4a", 0, 0.1032, 0], ["Y", "8b", 0.1927, 0.3941, 0.0447], ["Al", "4a", 0, 0.3056, 0.5813], ["O", "4a", 0, 0.2864, 0.2539], ["O", "4a", 0, 0.4548, 0.7065], ["O", "8b", 0.153, 0.238, 0.7453], ["O", "8b", 0.1605, 0.0157, 0.2738]], "relaxed_in": "r²SCAN", "starting_structure": "a calculated one from the Materials Project"}, "ground_state": {"method": "r²SCAN", "program": "dft", "energy_above_hull_meV_per_atom": 15, "magnetic_order": "none"}, "notes_on_the_results": {"notes": ["The longitudinal e is largest in size along (x, y, z) = (0.69, 0.00, 0.73), at +0.27 C/m². Of that, −0.04 comes from the electrons with the atoms held, and +0.31 from the atoms' shifts, to which the vibration at 680 cm⁻¹ (68% O and 31% Al, by kinetic energy) gives +0.16.", "A plate's most nearly longitudinal thickness vibration has a coupling k² of up to 0.2%, with the plate's normal along (x, y, z) = (0.70, 0.00, 0.71). Along it, the static permittivity with the cell held is 13.4, and the stiffness against stretching is 253 GPa. A shear thickness vibration's k² is up to 1.5%, with the normal along a. Its motion is along (x, y, z) = (0.00, 0.00, 1.00), with an e of 0.33 C/m² in size and a stiffness at zero field of 58.6 GPa. The static permittivity along that normal is 13.7.", "In a film that its substrate holds in the plane, the transverse coefficient e₃₁,f, which is the charge on its faces for a stretch in the plane, is up to 0.46 C/m² in size, with the film's normal along c. With that normal, e₃₁,f is −0.46 C/m² for a stretch along (x, y, z) = (0.00, 1.00, 0.00), against −0.16 for one across that. Of the −0.46, −0.17 comes from the electrons with the atoms held, and −0.29 from the atoms' shifts, to which the vibration at 183 cm⁻¹ (66% O and 30% Y, by kinetic energy) gives −0.53. The harvesting figure e₃₁,f²/ε is up to 1.8 GPa, with the normal along c, where the film's relative permittivity is 13.1.", "In size, the largest longitudinal d is 2.4 pC/N, along (x, y, z) = (0.75, 0.00, 0.67). The largest voltage coefficient g of a plate with electrodes on its faces, which is d over the free crystal's permittivity, both along its normal, is 19.5 mV m/N, along (x, y, z) = (0.74, 0.00, 0.68). The largest shear coefficient of any cut is 5.6 pC/N in size, with the field along a, and the shear in a plane that contains the field. The hydrostatic coefficient, which is the polarisation that an equal pressure on all sides gives, is 0.9 pC/N in size. For a field along the polar axis, in whichever sense gives the larger result, the least of the three principal strain coefficients is −1.3 pC/N.", "The remaining notes are on the crystal's structure and ground state.", "Learned potentials relaxed some other structures of this formula and put them higher, and DFT didn't calculate them, so one may still be lower."]}, "run_times": {"this_property": ["r²SCAN DFPT Γ-point phonons, permittivity and Born charges with their ground state (20 atoms, 48 k-points, further k-points of its own for the field's response): 39 s on 16 vCPUs (AMD EPYC).", "r²SCAN single point with Berry-phase polarisation, 7 runs (20 atoms, 80 k-points): 38 to 50 s each on 4 vCPUs (AMD EPYC), summing to 5.5 min.", "Together these used 32 vCPU-minutes."]}}